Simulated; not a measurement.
{"formula": "NiMn5O12", "space_group": "C2/m", "property": "band gap and magnetic moments under pressure", "method": {"name": "r²SCAN+U+rVV10 (U = 2.4 eV on Ni and 1.7 eV on Mn), from cells of slightly less and more volume with the shape and atoms relaxed, at 0 K", "program": "dft", "known_error": "In our tests of r²SCAN on nine mostly stiff crystals without moments, the gap's dE/d ln V was on average 1.0 eV from the measured one and its dE/dP 7 meV per GPa, though a soft crystal's error per GPa can be many times that, and those tests say nothing of a magnet's slopes."}, "notes": ["Its molecules, chains or layers are only weakly bound to one another, so the modulus, and any slope per GPa, is rough.", "The remaining notes are on the crystal's structure and ground state.", "In our tests on oxides, the gap in r²SCAN with a U missed measured ones by 0.5 eV on average, and was about as often too wide as too narrow.", "r²SCAN+U+rVV10 can choose the wrong magnetic order, or give one to a crystal that really has none."], "values": {"gap_slope_with_pressure_meV_per_GPa": -42.2, "gap_slope_with_log_volume_eV": 1.88, "least_direct_gap_slope_with_log_volume_eV": null, "log_moment_slope_with_log_volume": 0.11, "hydrostatic_bulk_modulus_GPa": 44.6}, "structure": {"cell": {"a": 4.934, "b": 8.546, "c": 8.959, "beta": 100.58}, "sites": [["Ni", "2a", 0, 0, 0], ["Mn", "2d", 0, 0.5, 0.5], ["Mn", "4g", 0, 0.3333, 0], ["Mn", "4h", 0, 0.1666, 0.5], ["O", "4i", 0.1307, 0, 0.3921], ["O", "4i", 0.2929, 0, 0.8932], ["O", "8j", 0.1999, 0.1643, 0.1068], ["O", "8j", 0.1306, 0.3333, 0.3918]], "relaxed_in": "r²SCAN+U+rVV10 (U = 2.4 eV on Ni and 1.7 eV on Mn)", "starting_structure": "a calculated one from the Alexandria database"}, "ground_state": {"method": "r²SCAN+U+rVV10", "program": "dft", "energy_above_hull_meV_per_atom": 110, "band_gap_eV": 1.64, "magnetic_order": "ferromagnetic"}, "notes_on_the_results": {"notes": ["With 2% less and more volume (steps of 0.02 in ln V), and the shape and atoms relaxed, in the same magnetic order, the pressure changes by +1.01 and −0.78 GPa, which is a bulk modulus of 44.6 GPa. Each 1% of volume changes a by 0.06%, b by 0.06% and c by 0.86%, and the angles too.", "The r²SCAN+U+rVV10 gap changes by −39 meV when squeezed and by +37 meV when stretched, so dE/d ln V is 1.88 eV and dE/dP is −42.2 meV per GPa.", "The least direct gap is given no slope, since the cell folds the bands of a smaller one.", "The integral of the spin density's size, which is 0.93 μB per atom, changes by −0.23% when squeezed and by +0.22% when stretched, so d ln m/d ln V is 0.11. The net moment doesn't change."]}, "run_times": {"this_property": ["r²SCAN+U+rVV10 relaxation in a fixed cell, 7 runs (18 atoms, 245 k-points, spin-polarised): from 22 s (1 step) to 2.8 min (4 steps) on 16 vCPUs (AMD EPYC), summing to 9.2 min.", "r²SCAN+U+rVV10 single point with band energies, 3 runs (18 atoms, 245 k-points, spin-polarised): from 19 s (bands at 62 k-points) to 47 s (bands at 87 k-points) on 16 vCPUs, summing to 89 s.", "Together these used 2.8 vCPU-hours."]}}